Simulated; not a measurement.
{"formula": "CsYZnO3", "space_group": "Cmcm", "property": "spin–orbit splittings at the band edges", "method": {"name": "r²SCAN with spin–orbit coupling", "program": "dft", "known_error": "In our tests on 11 semiconductors with no atom heavier than tellurium, r²SCAN's split-off energies were typically 5% under the measured ones (in Carrier and Wei, arXiv:cond-mat/0403409), while its gaps are usually too narrow, and its spin splittings have had only one test against measurement (Sakano et al., arXiv:1205.3005)."}, "notes": ["The bands, and so the gap, were made self-consistent with spin–orbit coupling, with no atom moved.", "The crystal has an inversion, which with time reversal keeps every level twofold, so no band's spins are split.", "Coordinates of k are in the reciprocal axes of the conventional cell.", "The remaining notes are on the crystal's structure and ground state.", "The gap in r²SCAN is typically 20 to 30% too narrow, by our tests."], "structure": {"cell": {"a": 3.563, "b": 13.382, "c": 9.116}, "sites": [["Cs", "4c", 0, 0.2754, 0.25], ["Y", "4a", 0, 0, 0], ["Zn", "4c", 0, 0.5529, 0.25], ["O", "4c", 0, 0.9709, 0.25], ["O", "8f", 0, 0.3975, 0.5546]], "relaxed_in": "r²SCAN", "starting_structure": "a calculated one, made by putting other elements into a structure from the Materials Project or the Crystallography Open Database and relaxing it with the learned potential PET-OMat"}, "values": {"r²SCAN_gap_without_the_coupling_eV": 3.6, "r²SCAN_gap_with_the_coupling_eV": 3.6, "valence_top_at": "near k = (0.23, 0.98, 0.5)", "conduction_bottom_at": "Γ", "valence_spin_splitting_meV": 0, "valence_spin_splitting_coefficient_α_eV_Å": 0, "conduction_spin_splitting_meV": 0, "conduction_spin_splitting_coefficient_α_eV_Å": 0}, "ground_state": {"method": "r²SCAN", "program": "dft", "energy_above_hull_meV_per_atom": 22, "magnetic_order": "none"}, "notes_on_the_results": {"notes": ["Without the coupling, neither edge is a threefold level that lies clear of the other bands, so no split-off energy is given."]}, "run_times": {"this_property": ["r²SCAN+SOC single point with band energies (12 atoms, 40 k-points, with a search for the band edges over many further k-points): 16 s on 16 vCPUs (Intel Xeon)."]}}